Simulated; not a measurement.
{"material": "amorphous Si₆₇B₃₃ oxide", "family": "silicate glasses and oxynitrides", "design": {"base": "Si", "second": "B", "second_percent": 33, "third": null, "third_percent": 0, "fourth": null, "fourth_percent": 0, "nitrogen": 0}, "nominal_atomic_percent": {"B": 11.64, "O": 64.73, "Si": 23.63}, "method": "One cell of this glass, which learned potentials quenched from the melt and DFT then relaxed. One cell's values scatter about the glass's. Springs kept the hot anions from pairing. So fast a quench leaves more disorder than a real glass has, and the composition may really crystallise or unmix. VASP then calculated the cells in r²SCAN+rVV10 at one k-point, without spin. A cell counts as relaxed if no force is over 0.15 eV/Å. A learned potential proposes how the ions follow a strain or a field, and directions in which it slides are pinned. That can leave one cell's modulus a fifth too high. The moduli are Voigt's averages, an upper bound. Neighbours are counted within 1.32 times the cation's usual distance to its three nearest anions, and their means are over the cations. The mean bond length averages each kind of bond's median. The formation energy is from the elements' crystals and molecules, whose runs had their own cutoff and k-meshes, with no correction. The electrons' responses are plain r²SCAN's. The spectrum is of independent electrons on a finer mesh, with the empty bands raised by HSE06's shift. Tauc's line is fitted where α is 30,000 to 200,000 per cm, and no gap is given where it ends well below the cells' lowest transitions. The index is at 633 nm, from ε∞ in a finite field, with that spectrum's dispersion.", "check_against_measurements": {"summary": "Against measurements on dense films and bulk glasses of oxides and oxynitrides, this method's mean error, and its root-mean-square error in a change, were: density 1% low and 5% (45 cases); Young's modulus 18% low and 21% (29 cases); index 1% high and 3% (34 cases); dielectric constant κ 3% low and 37% (76 cases); Tauc gap 13% low and 23% (31 cases, and 1 with no value). Over amorphous materials of all sorts, they were 1% high and 2% for 50 bond lengths, and 1% high and 13% for 53 coordination numbers. No formation energy or thermal conductivity was compared.", "properties": {"density": {"bar": "met", "least_change_taken_as_resolved": "12%"}, "Young's modulus": {"bar": "missed, with an error in a change of 21% (23% among films), against a bar of 11% and 64% for predicting no change", "least_change_taken_as_resolved": "26%"}, "refractive index": {"bar": "missed, with an error in a change of 4.1% among films, against a bar of 3.5% and 19% for predicting no change", "least_change_taken_as_resolved": "7%"}, "dielectric constant κ": {"bar": "missed, with an error in a change of 37% (45% among films), against a bar of 15% and 90% for predicting no change", "least_change_taken_as_resolved": "57%"}, "Tauc gap": {"bar": "missed, with an error in a change of 23%, against a bar of 9% and 39% for predicting no change", "least_change_taken_as_resolved": "26%"}, "mean bond length": {"bar": "missed, with an error in a change of 2.7% among films, against a bar of 2% and 22% for predicting no change", "least_change_taken_as_resolved": "4%"}, "mean coordination number": {"bar": "missed, with an error in a change of 13% (15% among films), against a bar of 10% and 69% for predicting no change", "least_change_taken_as_resolved": "17%"}}}, "caution": "Some of these results are doubtful; see the notes after them.", "atoms_in_the_cell": {"B": 12, "O": 66, "Si": 24}, "density_g_per_cm3": 2.199, "youngs_modulus_gpa": 54.754, "mean_coordination": 3.667, "mean_bond_length_angstrom": 1.55, "formation_energy_ev_per_atom": -2.835, "static_dielectric_constant": 3.814, "refractive_index": 1.478, "tauc_gap_ev": 8.131, "bulk_modulus_gpa": 29.323, "shear_modulus_gpa": 23.029, "electronic_dielectric_constant": 2.161, "hse06_gap_between_levels_at_gamma_ev": 6.74, "failures": [], "structure_from_the_learned_potential": {"cubic_cell_side_angstrom": 11.183, "positions_angstrom": {"B": [[6.548, 7.659, 4.645], [8.054, 4.223, 9.302], [11.171, 2.63, 2.572], [4.244, 8.722, 7.559], [2.852, 9.511, 2.447], [2.349, 11.154, 4.028], [7.315, 2.88, 11.172], [3.015, 6.841, 2.757], [9.594, 7.505, 6.666], [0.669, 1.975, 9.711], [5.059, 3.198, 9.94], [5.34, 6.394, 0.218]], "O": [[1.343, 2.531, 2.516], [10.832, 10.696, 0.286], [3.793, 2.807, 10.172], [5.903, 6.218, 7.52], [0.843, 3.117, 8.957], [2.618, 9.857, 3.82], [3.548, 9.276, 8.583], [7.446, 6.83, 4.04], [9.675, 8.552, 5.792], [0.74, 4.503, 6.571], [9.619, 3.699, 5.777], [5.735, 0.704, 1.964], [8.294, 3.359, 10.338], [2.865, 3.159, 7.237], [11.094, 8.289, 1.325], [1.543, 1.676, 10.748], [10.015, 6.27, 6.3], [9.791, 7.355, 10.447], [7.218, 4.66, 5.587], [5.861, 4.774, 3.308], [9.778, 6.164, 1.7], [6.832, 2.054, 3.823], [8.363, 3.941, 8.015], [5.296, 4.099, 8.935], [0.652, 1.853, 6.712], [7.483, 2.166, 6.335], [6.039, 2.663, 10.723], [4.184, 9.669, 2.0], [10.629, 10.773, 6.736], [3.071, 0.646, 8.955], [6.065, 7.339, 0.852], [2.008, 10.655, 6.967], [3.412, 5.662, 3.023], [10.374, 1.735, 3.219], [10.686, 10.335, 2.819], [1.228, 0.362, 4.725], [5.364, 7.092, 5.042], [2.582, 7.94, 2.431], [4.849, 5.282, 0.88], [3.922, 0.389, 0.191], [5.099, 6.493, 10.054], [7.915, 10.208, 6.847], [7.47, 8.418, 9.902], [7.573, 2.569, 1.286], [6.163, 9.934, 0.365], [9.116, 11.036, 4.718], [10.9, 5.232, 4.07], [4.029, 5.105, 5.989], [6.804, 8.969, 4.856], [10.61, 3.72, 1.964], [9.058, 7.641, 7.917], [7.424, 5.417, 9.591], [2.712, 3.32, 4.625], [3.914, 3.222, 2.312], [8.321, 0.363, 2.354], [8.47, 4.578, 3.262], [3.174, 0.945, 3.487], [10.875, 1.067, 9.379], [5.92, 0.183, 5.535], [3.758, 7.552, 7.042], [1.868, 10.057, 1.565], [5.402, 9.305, 7.106], [8.379, 8.429, 1.166], [4.988, 2.62, 5.69], [9.686, 9.791, 9.314], [1.142, 10.023, 9.396]], "Si": [[9.33, 10.133, 6.034], [6.289, 1.737, 5.321], [9.742, 7.548, 0.883], [9.012, 8.309, 9.373], [2.43, 10.422, 8.505], [7.009, 8.57, 0.277], [9.654, 0.285, 3.263], [3.686, 3.536, 5.905], [4.593, 4.674, 2.354], [8.161, 3.624, 6.448], [10.654, 4.945, 5.662], [0.817, 0.321, 6.278], [9.952, 4.961, 2.746], [2.767, 2.487, 3.241], [6.48, 9.968, 6.111], [0.29, 9.848, 1.501], [4.963, 10.751, 1.127], [5.925, 5.594, 8.993], [4.757, 6.46, 6.392], [10.915, 10.685, 9.866], [1.249, 3.181, 7.383], [7.235, 5.204, 4.052], [7.102, 1.423, 2.348], [3.11, 1.369, 10.401]]}}, "structure_relaxed_by_dft": {"cubic_cell_side_angstrom": 11.198, "positions_angstrom": {"B": [[6.556, 7.662, 4.645], [8.069, 4.232, 9.315], [11.182, 2.632, 2.567], [4.257, 8.74, 7.565], [2.86, 9.522, 2.45], [2.347, 11.17, 4.033], [7.333, 2.901, 0.008], [3.034, 6.845, 2.782], [9.604, 7.509, 6.679], [0.669, 1.979, 9.726], [5.064, 3.223, 9.966], [5.347, 6.41, 0.211]], "O": [[1.341, 2.539, 2.522], [10.856, 10.701, 0.281], [3.798, 2.815, 10.184], [5.919, 6.232, 7.527], [0.84, 3.118, 8.964], [2.607, 9.871, 3.82], [3.557, 9.301, 8.586], [7.449, 6.826, 4.038], [9.686, 8.562, 5.81], [0.737, 4.506, 6.577], [9.63, 3.7, 5.784], [5.75, 0.71, 1.974], [8.304, 3.363, 10.352], [2.862, 3.145, 7.238], [11.1, 8.294, 1.326], [1.543, 1.684, 10.767], [10.022, 6.272, 6.307], [9.789, 7.361, 10.464], [7.229, 4.663, 5.595], [5.874, 4.759, 3.306], [9.767, 6.171, 1.705], [6.856, 2.058, 3.834], [8.373, 3.953, 8.025], [5.305, 4.11, 8.943], [0.641, 1.855, 6.724], [7.485, 2.17, 6.352], [6.036, 2.736, 10.79], [4.194, 9.692, 2.009], [10.653, 10.78, 6.749], [3.073, 0.648, 8.985], [6.071, 7.362, 0.842], [2.025, 10.696, 6.976], [3.439, 5.67, 3.048], [10.385, 1.734, 3.214], [10.708, 10.349, 2.813], [1.227, 0.369, 4.733], [5.372, 7.091, 5.05], [2.612, 7.945, 2.448], [4.858, 5.304, 0.888], [3.928, 0.407, 0.208], [5.108, 6.502, 10.062], [7.929, 10.222, 6.847], [7.475, 8.436, 9.913], [7.604, 2.565, 1.298], [6.166, 9.959, 0.365], [9.15, 11.05, 4.725], [10.91, 5.229, 4.073], [4.035, 5.106, 6.009], [6.811, 8.974, 4.862], [10.619, 3.726, 1.961], [9.064, 7.643, 7.931], [7.435, 5.428, 9.606], [2.717, 3.325, 4.627], [3.91, 3.23, 2.308], [8.331, 0.347, 2.364], [8.482, 4.57, 3.267], [3.172, 0.949, 3.488], [10.893, 1.063, 9.394], [5.937, 0.182, 5.531], [3.77, 7.565, 7.051], [1.873, 10.048, 1.557], [5.416, 9.322, 7.112], [8.387, 8.45, 1.162], [4.993, 2.622, 5.682], [9.704, 9.794, 9.323], [1.144, 10.038, 9.393]], "Si": [[9.349, 10.147, 6.043], [6.299, 1.74, 5.326], [9.743, 7.554, 0.888], [9.016, 8.316, 9.384], [2.439, 10.445, 8.514], [7.013, 8.595, 0.276], [9.674, 0.28, 3.263], [3.689, 3.536, 5.911], [4.603, 4.678, 2.353], [8.172, 3.626, 6.461], [10.663, 4.949, 5.669], [0.818, 0.324, 6.286], [9.958, 4.964, 2.747], [2.767, 2.494, 3.24], [6.491, 9.982, 6.113], [0.292, 9.851, 1.498], [4.972, 10.778, 1.136], [5.937, 5.606, 9.001], [4.766, 6.465, 6.403], [10.931, 10.694, 9.874], [1.244, 3.184, 7.39], [7.244, 5.197, 4.055], [7.123, 1.422, 2.358], [3.112, 1.38, 10.427]]}}, "notes_on_the_results": {"known_limit": "Over the 6 cells of amorphous Si₆₇B₃₃ oxide, 4 of the 72 B atoms have only two neighbours. The learned potential's fast quench often leaves such atoms, so boron's coordination here, and the properties that depend on it, needn't be a real glass's."}, "run_times": ["melt and quench on the learned potential PET-MAD-S 1.6, 5 runs (102 atoms): 2,838 to 7,536 s each on 4 vCPUs (AMD EPYC, Intel Xeon).", "r²SCAN+rVV10 relaxation in VASP, 6 runs (102 atoms): 239 to 1,832 s each on 16 vCPUs (AMD EPYC, Intel Xeon).", "r²SCAN response to a field in VASP, 4 runs (102 atoms): 758 to 1,279 s each on 16 vCPUs (AMD EPYC, Intel Xeon).", "r²SCAN+rVV10 force constants in VASP, 4 runs (102 atoms): 414 to 1,774 s each on 16 vCPUs (AMD EPYC, Intel Xeon).", "r²SCAN+rVV10 elastic constants in VASP, 6 runs (102 atoms): 811 to 1,110 s each on 16 vCPUs (AMD EPYC, Intel Xeon).", "HSE06 levels in VASP, 4 runs (102 atoms): 129 to 156 s each on 16 vCPUs (AMD EPYC, Intel Xeon).", "r²SCAN optical spectrum in VASP, 4 runs (102 atoms): 443 to 654 s each on 16 vCPUs (AMD EPYC, Intel Xeon).", "melt and quench on the learned potential PET-MAD-S 1.6 (with VASP's single points, to correct its pressure) (102 atoms): 3,877 s on 4 vCPUs (Intel Xeon).", "r²SCAN response to a field in VASP (again, by damped steps, as the Born charges had missed their sum rule), 2 runs (102 atoms): 1,024 to 1,145 s each on 16 vCPUs (Intel Xeon)."]}